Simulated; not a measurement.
{"formula": "KLiInCl3", "space_group": "P2_1/m", "property": "band gap", "method": {"name": "HSE06, without phonons or spin–orbit coupling, but for the values that name the coupling", "program": "dft", "known_error": "In our tests on 31 oxides and halides of Zn, Cd, Ga, In, Ge, Sn or Sb, HSE06's gap was nearly always narrower than the measured one, by 0.55 eV on average."}, "notes": ["HSE06's band edges were sought on its k-mesh, at points where the ground state's bands lie at or near their edges, and where its own levels pointed to a narrower gap. So a place that symmetry doesn't fix is usually taken from those bands, and is only rough.", "Coordinates of k are in the reciprocal axes of the conventional cell."], "values": {"band_gap_eV": 3.86, "gap_type": "indirect", "valence_top_at": "near k = (0, 0.23, 0)", "conduction_bottom_at": "zone-boundary point k = (0.5, 0.5, 0)", "least_direct_gap_eV": 4.03, "least_direct_gap_at": "near k = (0.48, 0.46, −0.39)", "band_gap_with_spin_orbit_eV": 3.84}, "structure": {"cell": {"a": 9.14, "b": 4.032, "c": 9.222, "beta": 89.81}, "sites": [["K", "2e", 0.1751, 0.25, 0.131], ["Li", "2e", 0.5812, 0.25, 0.1049], ["In", "2e", 0.2052, 0.25, 0.5967], ["Cl", "2e", 0.5459, 0.25, 0.8453], ["Cl", "2e", 0.8326, 0.25, 0.132], ["Cl", "2e", 0.9054, 0.25, 0.6308]], "relaxed_in": "r²SCAN+rVV10", "starting_structure": "a calculated one from the Alexandria database"}, "ground_state": {"method": "r²SCAN+rVV10", "program": "dft", "energy_above_hull_meV_per_atom": 66, "band_gap_eV": 3.36, "magnetic_order": "none"}, "notes_on_the_results": {"notes": ["The gap with spin–orbit coupling is HSE06's, less the 0.02 eV that the coupling takes from the gap in r²SCAN on this structure."]}, "run_times": {"this_property": ["HSE06 single point with band energies (12 atoms, 20 k-points, bands at 8 k-points): 16 s on 16 vCPUs (Intel Xeon).", "r²SCAN single point, 2 runs (12 atoms): 9 s (36 k-points) and 22 s (108 k-points) on 4 vCPUs (Intel Xeon).", "r²SCAN single point with band energies (12 atoms, 36 k-points, bands at 74 k-points): 7 s on 16 vCPUs (Intel Xeon).", "r²SCAN single point with band energies, 2 runs (12 atoms, 36 k-points): 13 s (bands at 23 k-points) and 37 s (bands at 40 k-points) on 4 vCPUs (Intel Xeon).", "r²SCAN+SOC single point with band energies (12 atoms, 36 k-points, with a search for the band edges over many further k-points): 20 s on 16 vCPUs (Intel Xeon).", "Together these used 17 vCPU-minutes.", "Of these, the runs added for a study of the band edges with spin–orbit coupling (methods run: r²SCAN, r²SCAN+SOC) used 13 vCPU-minutes.", "A calculation may also rest on runs that weren't added for it."]}}